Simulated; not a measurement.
{"formula": "LaSF", "space_group": "P4/nmm", "property": "dielectric response", "method": {"name": "r²SCAN perturbation theory, at 0 K", "program": "dft", "known_error": "In our tests against measurements, in r²SCAN, electronic permittivities of main-group and closed-shell compounds were typically 4% too high (65 crystals), and static ones under 20 were 4% off (85, mostly measured at room temperature)."}, "notes": ["The indices and the reflectance, at normal incidence, hold well below the gap and above the vibrations, and the polarisability is by Clausius and Mossotti's relation. A single permittivity is a mean over directions, and the single index and the reflectance follow from the mean electronic permittivity. The principal indices are listed lowest first, and the birefringence is their spread.", "Tensors have x along a and y in the plane of a and b, and a Born tensor is that of the atom at its site's listed position, with a row for each direction of the field.", "The listed frequencies are harmonic, at Γ and transverse, with each degenerate set given once. Stability away from Γ wasn't calculated.", "The remaining notes are on the crystal's structure and ground state.", "The gap in r²SCAN is typically 20 to 30% too narrow, by our tests."], "caution": "Some of these results are doubtful; see the notes after them.", "values": {"static_permittivity": 17.0, "electronic_permittivity": 5.2, "ionic_permittivity": 11.8, "refractive_index": 2.28, "principal_refractive_indices": [2.126, 2.355, 2.355], "birefringence": 0.229, "reflectance_below_the_gap": 0.152, "electronic_polarisability_Å3_per_formula_unit": 7.98, "static_permittivity_tensor": [[17.5, 0, 0], [0, 17.5, 0], [0, 0, 16.1]], "electronic_permittivity_tensor": [[5.55, 0, 0], [0, 5.55, 0], [0, 0, 4.52]], "born_charges_e": [{"site": "La", "mean": 4.2, "tensor": [[4.27, 0, 0], [0, 4.27, 0], [0, 0, 4.05]]}, {"site": "S", "mean": -2.45, "tensor": [[-2.82, 0, 0], [0, -2.82, 0], [0, 0, -1.71]]}, {"site": "F", "mean": -1.75, "tensor": [[-1.45, 0, 0], [0, -1.45, 0], [0, 0, -2.34]]}], "infrared_active_frequencies_cm-1": [182, 187, 205, 339], "permittivity_that_each_adds": [3.67, 7.9, 0.08, 0.19], "other_optical_frequencies_cm-1": [90, 163, 217, 247, 253, 278], "highest_polar_longitudinal_frequency_cm-1": 395}, "measured": ["Measured: refractive index 2.06 (tetragonal, PbFCl type, least principal value, immersion)."], "structure": {"origin_choice": 2, "cell": {"a": 4.055, "c": 6.972}, "sites": [["La", "2c", 0.25, 0.25, 0.2299], ["S", "2c", 0.25, 0.25, 0.6517], ["F", "2a", 0.75, 0.25, 0]], "relaxed_in": "r²SCAN", "starting_structure": "a measured one from the Crystallography Open Database"}, "ground_state": {"method": "r²SCAN", "program": "dft", "energy_above_hull_meV_per_atom": 0, "magnetic_order": "none"}, "notes_on_the_results": {"notes": ["The k-mesh may be coarse for the vibrations. It wasn't refined further, since a small error in their forces would change the static permittivity by under 4%.", "Of the 11.8 that the ions add to the mean permittivity, 7.90 comes from the vibration at 187 cm⁻¹ (kinetic energy 59% S, 26% La and 15% F) and 3.67 from that at 182 cm⁻¹ (50% S, 27% La and 23% F). The polar vibrations' mean frequency, weighted by what each adds and taken over inverse squares, is 187 cm⁻¹.", "The lowest optical vibration's kinetic energy is 95% La, and the highest one's 67% F and 33% S.", "The structure's symmetry forbids piezoelectricity.", "The remaining notes are on the crystal's structure and ground state.", "Learned potentials relaxed some other structures of this formula and put them higher, and DFT didn't calculate them, so one may still be lower."]}, "run_times": {"this_property": ["r²SCAN DFPT Γ-point phonons, permittivity and Born charges with their ground state (6 atoms, 128 k-points, 128-point k-mesh for the density and further k-points of its own for the field's response): 39 s on 4 vCPUs (AMD EPYC)."]}}